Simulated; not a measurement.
{"formula": "Tl3Tm2BiSe6", "space_group": "C2/m", "property": "band gap", "method": {"name": "HSE06, without phonons or spin–orbit coupling", "program": "Our DFT code (and our DFT code for the ground state's spin–orbit coupling)", "known_error": "We have no test on a narrow gap among heavy atoms with 4f electrons in the core, and in our tests on 56 compounds of Tl, Pb or Bi, HSE06 without spin–orbit coupling missed the measured gap by 0.5 eV on average, and was usually too wide."}, "notes": ["Real 4f levels can lie within the gap, and absorb light below it.", "Coordinates of k are in the reciprocal axes of the conventional cell.", "The remaining notes are on the crystal's structure and ground state.", "Tm is calculated as trivalent, with its 4f electrons held in the core, so their moment and levels are left out. Its PAW file is pslibrary's, regenerated with an added f projector that was set by agreement with VASP.", "Tm's empty 4f level may really lie below the conduction band, and narrow the gap."], "caution": "Some of these results are doubtful; see the notes after them.", "structure": {"cell": {"a": 7.163, "b": 12.407, "c": 8.014, "beta": 107.3}, "sites": [["Tl", "2a", 0, 0, 0], ["Tl", "4g", 0, 0.3358, 0], ["Tm", "4h", 0, 0.167, 0.5], ["Bi", "2d", 0, 0.5, 0.5], ["Se", "4i", 0.2236, 0, 0.7057], ["Se", "8j", 0.2416, 0.3276, 0.7074]], "relaxed_in": "r²SCAN+rVV10", "starting_structure": "a calculated one from the Alexandria database"}, "values": {"band_gap_eV": 1.08, "gap_type": "indirect", "valence_top_at": "zone-boundary point k = (0, 0, 0.5)", "conduction_bottom_at": "zone-boundary point k = (0, 1, 0)", "least_direct_gap_eV": 1.95, "least_direct_gap_at": "zone-boundary point k = (0, 0, 0.5)", "band_gap_with_spin_orbit_eV": null}, "ground_state": {"method": "r²SCAN+rVV10", "program": "Our DFT code, and our DFT code for spin–orbit coupling", "energy_above_hull_meV_per_atom": 2, "band_gap_eV": 0.85, "band_gap_with_spin_orbit_eV": 0.45, "magnetic_order_without_4f_moments": "none"}, "notes_on_the_results": {"notes": ["The gap with spin–orbit coupling isn't calculated in HSE06, since the build that ran it can't add the coupling with 4f electrons in the core. The change that the coupling makes in the ground state's gap can't stand in for HSE06's, since that gap is closed or may be inverted.", "Spin–orbit coupling, which is left out, may narrow this gap, or close or invert one so narrow.", "The remaining notes are on the crystal's structure and ground state.", "The earlier builds can't add it with PAW files that hold 4f electrons in the core. The two runs' gaps are 0.44 eV with the coupling and 0.84 eV without it, and the gap that is given adds that change to the ground state's own."]}, "run_times": {"this_property": ["Our DFT code, HSE06 single point with band energies (12 atoms, 48 k-points, bands at 2 k-points): 2.2 min on 16 vCPUs (AMD EPYC)."]}}